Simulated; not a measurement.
{"formula": "SmFeGe2O7", "space_group": "P2_1/c", "property": "Bader charges", "method": {"name": "r²SCAN+U (U = 2.5 eV on Fe), with Bader's analysis of the density", "program": "our DFT code", "known_error": "In our tests on ten compounds of lanthanides with 4f in the core, our DFT code's charge on the lanthanide was 0.03 to 0.08 e higher than VASP's, and no other element's differed by more."}, "notes": ["A Bader charge is not an oxidation state: in a salt it's usually smaller, and in an alloy it also counts how the atoms share the space.", "Our own script averages the atoms' charges, and gives any maximum of the density on a bond between two like atoms of a non-metal or metalloid to those atoms.", "The remaining notes are on the crystal's structure and ground state.", "Sm is calculated as trivalent, with its 4f electrons held in the core, so their moment and levels are left out. Its PAW file is pslibrary's, regenerated with an added f projector that was set by agreement with VASP.", "Sm's empty 4f level may really lie below the conduction band, and narrow the gap.", "In our tests on oxides, the gap in r²SCAN with a U missed measured ones by 0.5 eV on average, and was about as often too wide as too narrow.", "r²SCAN+U can choose the wrong magnetic order, or give one to a crystal that really has none."], "values": {"mean_charges_e": {"Sm": 2.3, "Fe": 1.95, "Ge": 2.47, "O": -1.31}, "mean_basin_volumes_Å3": {"Sm": 14.8, "Fe": 8.6, "Ge": 7.8, "O": 13.9}}, "structure": {"cell": {"a": 7.189, "b": 6.614, "c": 12.918, "beta": 117.28}, "sites": [["Sm", "4e", 0.2384, 0.1463, 0.4754], ["Fe", "4e", 0.2095, 0.1015, 0.7315], ["Ge", "4e", 0.2187, 0.6573, 0.4628], ["Ge", "4e", 0.2969, 0.5889, 0.723], ["O", "4e", 0.0111, 0.6652, 0.9261], ["O", "4e", 0.1499, 0.8113, 0.6866], ["O", "4e", 0.2105, 0.0484, 0.877], ["O", "4e", 0.2146, 0.1078, 0.2817], ["O", "4e", 0.2566, -0.0008, 0.0824], ["O", "4e", 0.4121, 0.6726, 0.9842], ["O", "4e", 0.4329, 0.1249, 0.6915]], "relaxed_in": "r²SCAN+U (U = 2.5 eV on Fe)", "starting_structure": "a calculated one from the Materials Project"}, "ground_state": {"method": "r²SCAN+U", "program": "our DFT code", "energy_above_hull_meV_per_atom": 3, "magnetic_order_without_4f_moments": "antiferromagnetic"}, "run_times": {"this_property": ["Our DFT code, r²SCAN+U single point with Bader charges (88 atoms, 45 k-points, spin-polarised): 4.6 min on 32 vCPUs (AMD EPYC)."]}}